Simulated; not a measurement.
{"formula": "CaAm2(BO3)2", "space_group": "C2/m", "property": "magnetic ground state among collinear orders", "method": {"name": "r²SCAN", "program": "dft", "known_error": "On compounds of Ce, Yb and the actinides in our tests, it told rightly whether a magnet has a net moment or is an antiferromagnet in 29 of 41, and gave moments to 30 of 43 that have no magnetic order."}, "notes": ["The moments are spins alone, and a site's is that within a sphere whose radius is about 0.4 of its atom's shortest bond.", "The values with spin–orbit coupling rest on a further run, with no atom moved and the spins started along c. All the others leave it out.", "The polarisation is averaged over about 0.1 eV.", "Nearly all the compounds of Am from which the hull is built are copies of like elements' compounds, so a missing competing phase is likelier than usual.", "A partly filled 5f shell has several states in r²SCAN, and a calculation can end in one that is up to 0.1 eV per atom above the lowest, with another gap and another ranking of the magnetic orders. In our tests against measurement, r²SCAN bound trivalent americium too weakly, by about 0.8 eV for each Am atom, and tetravalent by 0.4. So it can make americium divalent where it really isn't.", "The moments on americium are the spins alone, without the orbital moment. In trivalent americium, the usual kind, the orbital moment cancels the spin, so americium may really have no moment.", "r²SCAN can give a metal moments that are too large, or that the real one lacks, and can choose the wrong order."], "caution": "Some of these results are doubtful; see the notes after them.", "values": {"magnetic_order": "ferromagnetic", "kind_of_order_is_decided_in_this_method": false, "net_moment_μB_per_formula_unit": 14.0, "magnetisation_T": 1.18, "site_moments_μB": {"Am": 6.32}, "spin_polarisation_at_fermi_level_percent": 100, "whole_band_gap_of_the_insulating_spin_eV": 4.66, "with_spin_orbit": {"sizes_of_spin_moments_μB": {"Am": 6.13}, "net_spin_moment_μB_per_formula_unit": 13.73}, "without_it_on_the_same_k_points": {"sizes_of_spin_moments_μB": {"Am": 6.32}, "net_spin_moment_μB_per_formula_unit": 14.0}, "list_of_orders": [{"order": "parallel spins", "energy_meV_per_magnetic_atom": 0}, {"order": "spins opposed in none of the Am–Am pairs at 3.89 Å, all at 4.61 Å, all at 4.92 Å, none at 5.28 Å and none at 5.38 Å", "energy_meV_per_magnetic_atom": 1.5}, {"order": "spins opposed in half of the Am–Am pairs at 3.89 Å, half at 4.61 Å, all at 4.92 Å, all at 5.28 Å and half at 5.38 Å", "energy_meV_per_magnetic_atom": 7.2}, {"order": "spins opposed in half of the Am–Am pairs at 3.89 Å, half at 4.61 Å, none at 4.92 Å, none at 5.28 Å and half at 5.38 Å", "energy_meV_per_magnetic_atom": 8.1}, {"order": "spins opposed in all of the Am–Am pairs at 3.89 Å, none at 4.61 Å, all at 4.92 Å, none at 5.28 Å and all at 5.38 Å", "energy_meV_per_magnetic_atom": 11.4}]}, "structure": {"cell": {"a": 9.369, "b": 5.284, "c": 6.484, "beta": 120.49}, "sites": [["Ca", "2a", 0, 0, 0], ["Am", "4i", 0.2068, 0, 0.6819], ["B", "4i", 0.4514, 0, 0.2509], ["O", "4i", 0.2827, 0, 0.1504], ["O", "8j", 0.0399, 0.2751, 0.301]], "relaxed_in": "r²SCAN", "starting_structure": "a guess, made by putting other elements into another crystal's structure, with its cell estimated from like compounds, by learned potentials and a fit to DFT's volumes"}, "ground_state": {"method": "r²SCAN", "program": "dft", "energy_above_hull_meV_per_atom": 39}, "notes_on_the_results": {"notes": ["By their coarse meshes of k-points, the list's energies can be several meV off.", "The magnetic order is undecided, since the lowest states are too close to rank with confidence. One of them has opposed spins and no net moment, and the values are for another. The pairs that O bridges at over 140° are Am–O–Am at 5.38 Å (174°).", "This is the lowest state found from 13 collinear starts. The list's distances and energies, per Am, are from rougher runs with fewer k-points, on the structure relaxed from parallel spins. With the full k-points, and relaxed only where that promised a gain, the best other state lies 1.3 meV per Am higher. The list leaves out further states, from +8.8 up.", "It is a half-metal, with its gap in the minority spin. r²SCAN puts the filled 5f levels of americium too high and the empty ones too low, which can close a gap, and then makes its magnetic order and spin polarisation unreliable. Such salts are usually insulators, so the real crystal may well have a gap."]}}